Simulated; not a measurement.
{"formula": "Ta", "space_group": "Im-3m", "property": "sound speeds, the Debye temperature, and rough estimates of the thermal conductivity", "method": {"name": "Christoffel's equation for sound, starting from the crystal as relaxed in MS2", "program": "VASP 6.6.1", "run_in": "MS2", "by_quantity": ["Debye temperature, longitudinal speed of sound, transverse speed of sound: MS2, from the elastic constants"], "in_general": "The elastic constants, from strained cells in the ground state's own method, give the speeds and the Debye temperature. Cahill's model gives the conductivity of a glass, and Slack's formula a rough one for the crystal, with no scattering calculated and the anharmonicity guessed from Poisson's ratio. In our test on 51 measured crystals, with r²SCAN's elastic constants, Slack's was typically off by a factor of 2.6, either way. The ground state's own program gives the stresses. Our own scripts fit the elastic constants to them, and apply the published formulas."}, "values": {"longitudinal_sound_speed_of_a_polycrystal_in_km/s": 4.18, "shear_sound_speed_of_a_polycrystal_in_km/s": 1.99, "Debye_mean_of_the_sound_speeds_in_km/s": 2.23, "highest_sound_speed_in_any_direction_in_km/s": 4.27, "lowest_sound_speed_in_any_direction_in_km/s": 1.81, "acoustic_impedance_of_a_polycrystal_in_MRayl": 71.5, "Debye_temperature_from_the_elastic_constants_in_K": 256, "least_lattice_thermal_conductivity_at_300_K_by_Cahill's_model_in_W/(m_K)": 0.63, "lattice_thermal_conductivity_at_300_K_by_Slack's_formula_in_W/(m_K)": null}, "structure": {"cell": {"a": 3.276}, "sites": [["Ta", "2a", 0, 0, 0]], "relaxed_in": "MS2", "starting_structure": "a measured one from the Crystallography Open Database"}, "notes_on_the_results": {"notes": ["Sound, from the elastic constants by VASP's MS2: in a polycrystal 4.18 km/s lengthwise and 1.99 in shear, from a bulk modulus of 209 GPa, a shear modulus of 67.5 GPa and a density of 17.10 g/cm³. Its acoustic impedance is 71.5 MRayl.", "The three waves' speeds in km/s are 4.08, 2.11 and 2.11 along a. Over all directions they range from 1.81 to 4.27.", "Debye temperature: 256 K, from a mean speed of 2.23 km/s, which is over the single crystal's directions and weights the slowest waves most.", "Cahill's model gives 0.63 W/(m K) at 300 K for the conductivity that its lattice would have as a glass, which is roughly the least that it could have.", "In MS2 it is a metal, whose electrons carry and scatter heat, so Slack's estimate is left out."]}, "run_times": {"this_calculation": ["The learned potential PET-OMat, finite-difference Hessian to precondition DFT's relaxation, 2 runs (1 atom): 1 s each on 4 vCPUs (Intel Xeon).", "VASP, MS2 relaxation in a fixed cell for the elastic constants, 2 runs (1 atom, 29×29×29 k-mesh, 1 step): 2.3 to 2.4 min each on 16 vCPUs (Intel Xeon).", "Together these used 74 vCPU-minutes."]}}